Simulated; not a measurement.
{"formula": "YCuS2", "space_group": "Pnma", "property": "surface energy and band edges", "of": {"face": "(1 0 1)", "termination": "S, with Cu at 0.14 Å beneath it as cut"}, "method": {"name": "r²SCAN on a slab, with HSE06 for the band edges that are marked so", "program": "dft", "known_error": "In our tests on ten faces, ionisation energies were on average 0.4 eV off in HSE06 and 0.8 in r²SCAN, and up to 1.1 and 1.7 too low (MgO), and seven faces' affinities 0.3 and 0.4 eV off on average, and up to 0.9 and 1.2; the surface energy is untested."}, "notes": ["The band edges are the crystal's own, and leave out the face's states in the gap.", "The cut breaks 6.8 Cu–Cu (2.75 Å), 6.8 Cu–S (2.35 Å) and 3.4 Y–S (2.71 Å) bonds per nm², for the two new faces together.", "The Cu–Cu pairs were taken for bonds by their distances alone. Here those atoms are at most weakly bonded to each other, so those pairs are better read as contacts.", "The slab is bare and stoichiometric. A learned potential (PET-OMat) chose its cut and starting positions, from which r²SCAN relaxed it, with its middle held. A reconstruction may have been missed.", "The remaining notes are on the crystal's structure and ground state.", "r²SCAN puts Cu's and Ag's filled d levels too high, so such a compound's gap is typically 0.6 to 1.1 eV too narrow, and can close."], "values": {"surface_energy_J_per_m2": 0.55, "ionisation_energy_eV": 5.53, "electron_affinity_eV": 3.63, "ionisation_energy_hse06_eV": 6.14, "electron_affinity_hse06_eV": 3.47, "gap_at_face_eV": 1.25, "filled_surface_states_above_valence_top_eV": 0.38, "empty_surface_states_below_conduction_bottom_eV": 0.27, "tensile_surface_stress_averaged_over_directions_N_per_m": 0.2, "outer_atoms_move_out_from_slab_middle_A": {"S": 0.12}}, "structure": {"cell": {"a": 13.454, "b": 3.946, "c": 6.245}, "sites": [["Y", "4c", 0.1345, 0.25, 0.0023], ["Cu", "4c", 0.4565, 0.25, 0.1218], ["S", "4c", 0.2979, 0.25, 0.2562], ["S", "4c", 0.4612, 0.25, 0.7461]], "relaxed_in": "r²SCAN", "starting_structure": "a measured one from the Crystallography Open Database", "slab": {"atoms": 48, "thickness_A": 17.0, "surface_cell": {"a": 3.95, "b": 14.83, "gamma": 90.0}}}, "ground_state": {"method": "r²SCAN", "program": "dft", "energy_above_hull_meV_per_atom": 0, "magnetic_order": "none"}, "run_times": {"this_property": ["The learned potential PET-OMat, first guess at the structure, which DFT may not use (16 atoms): 9 s on 4 vCPUs (AMD EPYC).", "The learned potential PET-OMat, screening and relaxations of candidate slabs, 4 runs (at most 128 atoms): from 34 s (1 face) to 4.7 min (13 faces) on 16 vCPUs, summing to 7.5 min.", "r²SCAN relaxation in a fixed cell, 7 runs (cell with vacuum): from 9 s (16 atoms, 15 k-points, 5 steps) to 48 s (48 atoms, 10 k-points, 5 steps) on 16 vCPUs (AMD EPYC), summing to 3.3 min.", "r²SCAN relaxation in a fixed cell (16 atoms, 15 k-points, cell with vacuum, 4 steps): 27 s on 4 vCPUs (AMD EPYC).", "r²SCAN single point, 10 runs: from 12 s (16 atoms, 8 k-points, cell with vacuum) to 1.7 min (32 atoms, 12 k-points, cell with vacuum) on 4 vCPUs (AMD EPYC), summing to 4.9 min.", "r²SCAN single point, 5 runs (cell with vacuum): from 16 s (32 atoms, 24 k-points) to 36 s (48 atoms, 12 k-points) on 16 vCPUs (AMD EPYC), summing to 2.2 min.", "r²SCAN single point with band energies, 4 runs (cell with vacuum): from 54 s to 87 s (both of those: 48 atoms, 12 k-points, bands at 21 k-points) on 16 vCPUs, summing to 4.3 min.", "r²SCAN single point with band energies, 2 runs (16 atoms, bands at 1 k-point): 12 s (30 k-points) and 13 s (24 k-points) on 4 vCPUs (AMD EPYC).", "HSE06 single point with band energies (16 atoms, 30 k-points, bands at 4 k-points): 35 s on 16 vCPUs (AMD EPYC).", "HSE06 single point, 4 runs (cell with vacuum): from 96 s (16 atoms, 8 k-points) to 7.7 min (32 atoms, 4 k-points) on 16 vCPUs (AMD EPYC), summing to 17 min.", "Together these used 9.6 vCPU-hours.", "These runs were for 4 cuts of its faces together."]}}